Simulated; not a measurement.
{"property": "how strain changes a hop's barrier", "host": "zinc-blende GaP", "formula": "GaP", "defect": "an interstitial Cl", "symbol": "Cl_i", "method": "Plane-wave PAW DFT, in a supercell of 256 sites with one k-point away from Γ, Gaussian smearing of 0.01 eV and no symmetry, at 0 K and without vibrations, dispersion or spin–orbit coupling. The starts are the lowest form and the highest saddle of the lowest path for long-range travel that a search with elastic bands had found in r²SCAN, without strain and with an older build. r²SCAN relaxed the atoms to 0.005 eV/Å without strain, and to 0.01 at each strain of the series. The saddle, to twice those forces, came from a minimum-mode search that tested its curvature and order once but not its ends, and was mostly followed by relaxations across that mode and our own Newton steps along it. HSE06 and PBEsol each moved the atoms again, without strain. Each method has its own lattice and elastic constants, and its cutoff's middle is 450 eV in r²SCAN, 390 eV in HSE06 and 390 eV in PBEsol. Each relaxed cell was searched for lower electronic states. A strained one starts from the unstrained structure and magnetic order, so another form may come lower under strain. Dipoles come from the stress less the perfect supercell's, averaged over the defect's own symmetry. Charged formation energies have Kumagai and Oba's correction, with r²SCAN's static permittivity and its slope in the strain. Their dipoles take the band edge's own slope, in place of the program's estimated offset. A barrier is a plain difference of energies.", "known_error": "This kind missed its check against measurements. The main methods missed five measured migration volumes, all small, by 93% of their mean size on average. Only one was in a host with a gap, germanium, where r²SCAN has the right sign but over twice the size. No saddle's anisotropy was checked. A migration volume can depend on the supercell's size, mostly in oxides and Ge. In r²SCAN a larger supercell changed 13 of 77 migration volumes by over 10% and 0.5 Å³, with a median of 19% among those. Ten of them were among the 32 in oxides, and two among the five in Ge.", "definitions": "Strain and stress are positive in tension. The conventional cell's a lies along x and its b in the plane of x and y, and tensors are listed as xx, yy, zz, yz, xz and xy. The elastic dipole is minus the formation energy's slope in the strain, with the atoms' chemical potentials fixed. The relaxation volume is that energy's slope in the pressure, where 1 Å³ is 6.24 meV/GPa. It's the crystal's change of volume at a fixed number of sites. An atom's listed neighbours are only its nearest, and may leave out bonds that are over about a tenth longer. A charged defect's values depend on where its electrons go, and have the Fermi level tied to the valence band's top unless they name the conduction band. Where a strain splits either edge, dipoles and slopes take its mean. The barrier is the saddle's energy over the lowest form's, which needn't lie beside it, and leaves out the defect's formation. The migration dipole is the saddle's less the mean over the lowest form's orientations, and a positive migration volume means that pressure raises the barrier. Under biaxial strain the crystal is a film on the named plane with a free face, and under uniaxial stress a bar along the named direction with free sides, both by linear elasticity. Slopes are for the printed orientation under each equivalent plane or direction. The series takes at each sign the one that lowers the energy most, as if the defect could turn, and does so for the form and the saddle separately, so it gives the easiest copy of this hop, which needn't be enough for long-range travel. The barrier's slopes hold only while a strain splits the lowest form's orientations by less than kT.", "notes": ["Another form lay within 0.15 eV of the lowest, and could fall below it under strain.", "This charge needn't be the stable one at a given Fermi level."], "host_crystal": {"space_group": "F-43m", "a_b_c_Å": {"r²SCAN": [5.452, 5.452, 5.452], "HSE06": [5.465, 5.465, 5.465], "PBEsol": [5.438, 5.438, 5.438]}, "volume_per_atom_Å3": {"r²SCAN": 20.26, "HSE06": 20.4, "PBEsol": 20.1}, "bulk_modulus_GPa": {"r²SCAN": 88, "HSE06": 88, "PBEsol": 85}, "elastic_constants_in_r²SCAN_GPa": {"C11": 142, "C12": 61, "C44": 73}, "band_gap_eV": {"r²SCAN": 1.85, "HSE06": 2.27, "PBEsol": 1.46}, "gap_under_pressure_meV_per_GPa": {"r²SCAN": -19.1, "HSE06": -20.1, "PBEsol": -21.1}}, "lowest_form": {"charge": -1, "net_spin_μB": 0, "structure_in_r²SCAN": {"point_group_within_0.04_Å": "-43m", "in_words": "One Cl lies between the sites, with 4 Ga at 2.42 Å and 6 P at 2.88 Å.", "nearest_atoms_Å": ["Cl 0.00 0.00 0.00", "Ga -1.40 -1.40 -1.40", "Ga 1.40 1.40 -1.40", "Ga 1.40 -1.40 1.40", "Ga -1.40 1.40 1.40", "P 0.00 0.00 -2.88", "P -2.88 0.00 0.00", "P 0.00 -2.88 0.00", "P 2.88 0.00 0.00", "P 0.00 2.88 0.00", "P 0.00 0.00 2.88"]}, "Bader_charges_and_volumes_in_r²SCAN": "Cl -0.74 e and 17.4 Å³; the perfect host's Ga +0.92 e and 14.7 Å³; the perfect host's P -0.92 e and 25.8 Å³", "elastic_dipole_eV": {"r²SCAN": [14.2, 14.2, 14.2, 0.0, 0.0, 0.0], "HSE06": [13.7, 13.7, 13.7, 0.0, 0.0, 0.0], "PBEsol": [13.0, 13.0, 13.0, 0.0, 0.0, 0.0]}, "relaxation_volume_Å3": {"r²SCAN": 25.9, "HSE06": 25.0, "PBEsol": 24.6}, "relaxation_volume_with_the_Fermi_level_at_the_conduction_band_Å3": {"r²SCAN": 29.0, "HSE06": 28.3, "PBEsol": 28.0}}, "saddle": {"charge": -1, "net_spin_μB": 0, "structure_in_r²SCAN": {"point_group_within_0.04_Å": "m", "in_words": "One Cl lies between the sites, with 1 Ga at 2.23 Å and 1 Ga at 2.51 Å. One Ga has 1 Cl at 2.23 Å and 3 P at 2.32 to 2.38 Å, and lies 0.67 Å from a site of Ga, which in the perfect crystal has 4 neighbours at a mean 2.36 Å. The host's other largest moves are P by 0.68 Å, P by 0.32 Å and P by 0.32 Å.", "nearest_atoms_Å": ["Ga 0.20 -0.78 0.78", "Cl -0.20 0.78 -0.78", "P 2.01 -1.79 1.79", "P -0.90 -2.05 -0.90", "P -0.90 0.90 2.05", "Ga 0.78 2.41 -2.41", "P 2.51 1.27 -1.27"]}, "Bader_charges_and_volumes_in_r²SCAN": "Cl -0.71 e and 19.4 Å³; Ga +1.02 e and 14.7 Å³", "elastic_dipole_eV": {"r²SCAN": [15.7, 14.5, 14.5, -3.5, -6.0, 6.0], "HSE06": [15.1, 14.3, 14.3, -3.4, -5.8, 5.8], "PBEsol": [14.3, 13.0, 13.0, -3.3, -5.3, 5.3]}, "relaxation_volume_Å3": {"r²SCAN": 27.2, "HSE06": 26.5, "PBEsol": 25.4}, "relaxation_volume_with_the_Fermi_level_at_the_conduction_band_Å3": {"r²SCAN": 30.3, "HSE06": 29.8, "PBEsol": 28.8}}, "hop": {"largest_moves_between_its_ends": "Cl by (-2.5, 0.8, -0.8) Å and P by (-0.7, -0.9, 0.9) Å", "barrier_eV": {"r²SCAN": 0.63, "HSE06": 0.67, "PBEsol": 0.61}, "migration_dipole_eV": {"r²SCAN": [1.5, 0.3, 0.3, -3.5, -6.0, 6.0], "HSE06": [1.3, 0.6, 0.6, -3.4, -5.8, 5.8], "PBEsol": [1.3, 0.0, 0.0, -3.3, -5.3, 5.3]}, "migration_volume_Å3": {"r²SCAN": 1.3, "HSE06": 1.5, "PBEsol": 0.8}, "slopes_of_the_barrier": {"meV_per_%_of_biaxial_strain": {"(0 0 1), (0 1 0)": {"r²SCAN": -16, "HSE06": -14, "PBEsol": -13}, "(1 0 0)": {"r²SCAN": 6, "HSE06": 0, "PBEsol": 11}}, "meV_per_%_of_strain_under_uniaxial_stress": {"[1 1 0], [1 0 -1]": {"r²SCAN": -69, "HSE06": -66, "PBEsol": -61}, "[1 -1 0], [1 0 1]": {"r²SCAN": 53, "HSE06": 52, "PBEsol": 48}, "[0 1 1]": {"r²SCAN": 39, "HSE06": 35, "PBEsol": 39}, "[0 1 -1]": {"r²SCAN": -33, "HSE06": -34, "PBEsol": -28}}}, "classical_rates_with_an_assumed_prefactor_of_1e13_per_s": {"at_400_°C": {"log10_of_hops_per_s": {"r²SCAN": 8.3, "HSE06": 8.0, "PBEsol": 8.4}, "factor_at_1_GPa_of_pressure": {"r²SCAN": 0.87, "HSE06": 0.85, "PBEsol": 0.91}, "range_of_the_methods_in_decades": 0.4}}}, "agreement_of_the_methods": "Each of the defect's volumes and slopes has 3 methods. Of the 11 that aren't close to zero, they agree on every sign, and their range is a median 11% of the largest size.", "series_in_r²SCAN": {"hydrostatic_pressure": {"volume_change_%": [-1.5, 0.0, 1.5], "pressure_GPa": [1.36, 0.0, -1.27], "lowest_form": {"mean_distance_from_Cl_to_its_4_nearest_Ga_Å": [2.411, 2.42, 2.429]}, "saddle": {"mean_distance_from_Cl_to_its_1_nearest_Ga_Å": [2.22, 2.228, 2.235]}, "barrier_eV": [0.637, 0.627, 0.615]}, "biaxial_strain_on_(0 0 1)_unless_another_is_named": {"strain_%": [-2.0, -1.0, 0.0, 1.0, 2.0], "stress_GPa": [-3.24, -1.57, 0.0, 1.46, 2.83], "volume_change_per_unit_strain": 1.15, "lowest_form": {"mean_distance_from_Cl_to_its_4_nearest_Ga_Å": [2.407, 2.413, 2.42, 2.427, 2.435]}, "saddle": {"plane": ["(1 0 0)", "(1 0 0)", null, "(0 0 1)", "(0 0 1)"], "mean_distance_from_Cl_to_its_1_nearest_Ga_Å": [2.208, 2.217, 2.228, 2.23, 2.231]}, "barrier_eV": [0.592, 0.615, 0.627, 0.606, 0.577]}, "uniaxial_stress_along_[1 1 0]_unless_another_is_named": {"strain_%": [-1.0, 0.0, 1.0], "stress_GPa": [-1.52, 0.0, 1.45], "volume_change_per_unit_strain": 0.56, "lowest_form": {"mean_distance_from_Cl_to_its_4_nearest_Ga_Å": [2.417, 2.42, 2.424]}, "saddle": {"direction": ["[1 -1 0]", null, "[1 1 0]"], "mean_distance_from_Cl_to_its_1_nearest_Ga_Å": [2.221, 2.228, 2.224]}, "barrier_eV": [0.572, 0.627, 0.549]}}, "run_times": ["r²SCAN relaxation and search for lower states of the perfect supercell, in the DFT code (256 atoms): 176 s on 32 vCPUs (AMD EPYC).", "r²SCAN relaxation and search for lower states, in the DFT code (257 atoms): 280 s on 32 vCPUs (AMD EPYC 9755).", "r²SCAN relaxations and searches for lower states under strain of the perfect supercell, in the DFT code, 5 runs (256 atoms): 316 to 649 s each on 32 vCPUs (AMD EPYC).", "r²SCAN relaxations and searches for lower states under strain, in the DFT code (257 atoms): 1,215 s on 32 vCPUs (AMD EPYC).", "r²SCAN saddle search and search for lower states, in the DFT code (257 atoms): 1,256 s on 32 vCPUs (AMD EPYC 9755).", "r²SCAN saddle searches and searches for lower states under strain, in the DFT code (257 atoms): 2,311 s on 32 vCPUs (AMD EPYC 9755).", "HSE06 relaxation and search for lower states of the perfect supercell, in the DFT code (256 atoms): 56 s on one H200.", "HSE06 relaxation and search for lower states, in the DFT code (257 atoms): 57 s on one H100.", "HSE06 saddle search and search for lower states, in the DFT code (257 atoms): 68 s on one H100.", "PBEsol relaxation and search for lower states of the perfect supercell, in the DFT code (256 atoms): 196 s on 16 vCPUs (AMD EPYC).", "PBEsol relaxation and search for lower states, in the DFT code (257 atoms): 350 s on 16 vCPUs (AMD EPYC 9755).", "PBEsol saddle search and search for lower states, in the DFT code (257 atoms): 444 s on 16 vCPUs (Intel Xeon 6975P-C)."]}